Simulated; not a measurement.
{"material": "amorphous SiO₂/largely crystalline HfO₂ with an oxide layer of 75% Lu and 25% Sr", "family": "dipole layers between amorphous silica and largely crystalline hafnia", "design": {"dopant": "Lu", "codopant": "Sr", "share": 25}, "added_cations_1e14_per_cm2": {"Lu": 5.44, "Sr": 1.81}, "method": "Learned potentials made this structure. NEP89 quenched the two films, and PET-MAD relaxed them, and then, with every mass set to 25 u, melted the middle of the stack at 5000 K, held it at 3200 K for 4.5 ps, cooled it to 1400 K in 9 ps and then to 100 K, and relaxed it. r²SCAN at 500 eV (PAW, Γ point, dipole correction) then relaxed it for up to 12 steps, towards 0.12 eV/Å. Atoms tagged 0 stayed where the potentials put them, and those tagged 2 moved as one body. The undoped stacks' and crystalline oxides' values were calculated beforehand in the DFT code, with the same PAW files. A threshold shift is the vacuum step of a blank, which is the same stack with a layer of HfO₂, less this stack's.", "check_against_measurements": "This method missed its check: for six elements, differences between mean shifts were 0.32 V off, where 0.25 was allowed and predicting no change gives 0.44. That supports a large change's direction, and not its size. The other quantities are unchecked. No measured shift was compared for Lu. Measured with Sr alone, in other stacks: the most negative of five caps of unknown dose (Kirsch et al., Applied Physics Letters, 2008), whose shifts were 0.25 to 0.6 V in size (Sivasubramani et al., VLSI Symposium 2007).", "limits": "There is no silicon channel, gate metal or fixed charge, and the layer was put at the interface by hand. The potentials have no explicit long-range electrostatics. PET-MAD's energies favour large dipoles more than r²SCAN's do, so it probably exaggerates differences between layers. The slab's free faces can set its gap. The melt's height is fixed by an assumed volume for each oxide, which the added thickness mostly repeats.", "note": "This is one small glass. Its step scatters from glass to glass by 0.6 to 1.2 V, depending on the layer, so only the mean of many is a prediction. A state's shares are as the DFT code divides it among the atoms, and another division would give other shares.", "zero_of_the_shifts": "The blank only adds HfO₂ to HfO₂, which should shift nothing, yet its vacuum step lies 0.26 ± 0.05 V from that of the stack with no layer, for an unknown cause. So the zero of these shifts is unsure by about that much, and those from the blank were mostly more negative than the measured ones.", "threshold_shift_of_all_cells_V": {"mean": -0.418, "standard_error": 0.079, "cells": 126, "mean_from_the_stack_with_no_layer": -0.154}, "r2SCAN": {"vacuum_step_hafnia_less_silica_eV": -2.366, "slab_gap_eV": 3.52, "highest_filled_state_shares": {"O": 0.94, "Si": 0.04, "Hf": 0.0, "Lu": 0.01, "Sr": 0.01}, "lowest_empty_state_shares": {"O": 0.41, "Si": 0.0, "Hf": 0.59, "Lu": 0.0, "Sr": 0.0}, "threshold_shift_V": 1.339, "largest_force_left_eV_per_angstrom": 1.206, "dopants": {"Lu": {"effective_coordination_number": 5.52, "oxygen_bond_angstrom": 2.208, "share_of_its_oxygens_on_Si": 0.39, "share_of_its_oxygens_on_Hf": 0.64}, "Sr": {"effective_coordination_number": 4.36, "oxygen_bond_angstrom": 2.435, "share_of_its_oxygens_on_Si": 0.8, "share_of_its_oxygens_on_Hf": 0.4}}, "Si_O_Si_bridges": 40, "oxygens_on_one_Si": 16, "O_O_bonds": 0}, "structure_from_the_learned_potentials": {"cell_angstrom": [10.5, 10.5, 29.0], "elements": "O Si O Si O O O O O O Si O Si O O O O Si O Si O O O Si O O Si O O O O Si Si Si O O Si O Si O O O O O O O Si Si Si O Si O Si Si O Si O O O O Si O Si Si O O O O O O Si O O Hf O O O O O O O Hf O O Hf O O Hf Hf Hf Hf O O O O O Hf O O O O O Hf O Hf Hf Hf O Hf O Hf Hf O O O Hf O Hf Hf O O O O Hf O O O O O O Hf O O Hf O O Hf O O Hf Hf O O O Lu O Lu O Sr O Lu O O O Sr O O Lu O O O Lu Lu", "tags": "1000110001011011010110111001100111110001110011100010011110000100000001001121121222111222111222112121122121211221121121122122122221122211211222111111111111111111111", "positions_angstrom": [[0.714, 4.491, 12.786], [8.499, 0.38, 6.494], [6.005, 5.307, 8.086], [9.253, 5.872, 7.029], [6.635, 2.076, 12.254], [6.83, 3.6, 10.068], [2.183, 1.842, 8.275], [8.112, 10.235, 7.937], [0.698, 2.908, 6.354], [5.83, 9.22, 9.551], [9.8, 2.844, 7.201], [3.075, 5.172, 18.063], [10.351, 2.173, 10.128], [5.594, 0.103, 7.468], [3.565, 3.528, 11.923], [8.944, 2.259, 10.902], [1.512, 9.627, 7.943], [4.4, 9.466, 10.31], [10.091, 1.973, 8.538], [9.076, 6.987, 10.03], [4.213, 4.134, 9.596], [7.318, 10.379, 5.482], [6.887, 1.046, 9.736], [3.817, 4.854, 11.051], [4.346, 8.876, 11.808], [7.854, 5.862, 6.196], [1.434, 7.113, 6.18], [0.899, 1.127, 10.759], [3.035, 8.559, 9.828], [1.994, 0.681, 5.914], [9.397, 4.352, 7.568], [9.278, 1.896, 16.137], [2.253, 8.701, 14.768], [0.842, 4.929, 11.21], [2.348, 5.588, 10.906], [3.677, 6.679, 13.351], [5.011, 2.874, 6.279], [5.503, 6.865, 5.979], [4.252, 7.87, 5.986], [7.644, 6.584, 10.895], [3.961, 0.477, 10.356], [1.205, 8.786, 13.619], [9.069, 6.907, 8.292], [4.816, 9.271, 5.271], [9.512, 8.438, 10.422], [10.186, 5.899, 10.64], [6.58, 6.287, 12.091], [2.5, 8.381, 8.335], [2.096, 2.129, 6.67], [8.59, 2.023, 6.472], [4.515, 8.065, 13.144], [5.71, 4.23, 5.698], [5.738, 3.947, 8.962], [3.453, 6.139, 14.901], [5.153, 5.757, 11.402], [7.3, 2.181, 10.832], [3.034, 4.612, 14.738], [1.685, 7.072, 7.799], [0.053, 6.23, 6.061], [9.991, 10.393, 6.188], [1.025, 9.971, 6.413], [6.969, 5.383, 13.367], [6.66, 10.376, 8.649], [6.28, 5.552, 6.485], [3.852, 8.416, 7.453], [5.303, 1.534, 5.397], [3.381, 3.003, 6.245], [5.571, 2.79, 7.824], [1.128, 8.597, 5.585], [0.777, 3.56, 10.307], [5.718, 0.02, 5.844], [2.946, 6.941, 5.494], [1.132, 2.682, 19.604], [8.177, 4.226, 17.504], [6.514, 9.292, 21.91], [4.899, 7.81, 19.866], [1.989, 9.764, 16.02], [6.511, 4.045, 21.911], [1.292, 5.622, 19.945], [8.264, 3.719, 23.722], [8.263, 8.971, 23.722], [4.761, 5.16, 22.204], [4.848, 6.246, 15.695], [0.825, 4.546, 16.13], [10.095, 1.225, 19.485], [10.012, 9.293, 21.906], [1.27, 1.277, 23.669], [8.262, 10.408, 22.196], [3.309, 1.259, 16.119], [2.932, 1.507, 19.567], [6.556, 6.729, 19.434], [10.015, 1.319, 21.715], [4.764, 1.277, 23.669], [3.01, 4.046, 21.912], [9.622, 2.486, 17.73], [4.933, 2.811, 16.281], [4.764, 10.407, 22.197], [6.442, 5.26, 17.902], [1.261, 3.717, 23.729], [10.142, 10.379, 18.014], [8.328, 0.514, 20.057], [6.513, 6.57, 21.72], [3.012, 7.823, 23.301], [2.817, 8.079, 18.458], [3.012, 2.57, 23.296], [6.525, 1.401, 16.512], [10.013, 2.573, 23.297], [8.33, 7.877, 19.467], [9.836, 6.565, 19.615], [1.258, 8.97, 23.723], [1.262, 5.158, 22.204], [1.309, 4.133, 18.091], [8.394, 0.514, 16.163], [3.015, 1.323, 21.709], [9.94, 5.197, 18.102], [1.354, 3.523, 14.425], [4.758, 3.717, 23.725], [3.25, 6.536, 19.639], [1.393, 9.39, 17.969], [10.016, 4.042, 21.91], [8.256, 1.28, 23.666], [2.659, 1.996, 14.461], [1.269, 6.53, 23.673], [1.261, 10.409, 22.196], [4.855, 5.302, 19.981], [3.017, 6.573, 21.717], [3.011, 9.298, 21.914], [10.012, 6.569, 21.719], [8.264, 6.529, 23.675], [5.007, 0.282, 15.884], [4.8, 4.015, 17.964], [6.511, 1.32, 21.71], [4.764, 8.967, 23.722], [6.514, 7.821, 23.301], [0.14, 7.727, 17.994], [8.224, 5.33, 20.011], [10.013, 7.825, 23.298], [4.52, 2.714, 19.437], [4.632, 0.147, 20.068], [6.511, 2.572, 23.294], [8.264, 5.159, 22.202], [4.763, 6.526, 23.679], [6.77, 2.769, 18.114], [2.614, 2.637, 17.534], [4.784, 9.235, 18.304], [8.422, 5.404, 15.97], [2.794, 2.125, 10.179], [3.067, 0.216, 18.014], [0.918, 9.3, 11.335], [8.634, 7.956, 15.874], [6.359, 1.409, 19.675], [0.002, 2.107, 15.171], [3.853, 8.938, 14.363], [2.2, 7.142, 15.472], [5.292, 3.408, 13.588], [6.12, 7.654, 13.129], [7.964, 2.887, 15.863], [10.234, 6.55, 16.168], [6.527, 0.082, 18.021], [6.4, 7.909, 17.707], [1.288, 0.029, 19.961], [6.91, 6.714, 15.238], [8.276, 9.138, 17.584]]}, "structure_after_r2SCAN": {"cell_angstrom": [10.5, 10.5, 29.0], "elements": "O Si O Si O O O O O O Si O Si O O O O Si O Si O O O Si O O Si O O O O Si Si Si O O Si O Si O O O O O O O Si Si Si O Si O Si Si O Si O O O O Si O Si Si O O O O O O Si O O Hf O O O O O O O Hf O O Hf O O Hf Hf Hf Hf O O O O O Hf O O O O O Hf O Hf Hf Hf O Hf O Hf Hf O O O Hf O Hf Hf O O O O Hf O O O O O O Hf O O Hf O O Hf O O Hf Hf O O O Lu O Lu O Sr O Lu O O O Sr O O Lu O O O Lu Lu", "tags": "1000110001011011010110111001100111110001110011100010011110000100000001001121121222111222111222112121122121211221121121122122122221122211211222111111111111111111111", "positions_angstrom": [[0.923, 4.846, 12.736], [8.499, 0.38, 6.494], [6.005, 5.307, 8.086], [9.253, 5.872, 7.029], [6.89, 1.843, 12.247], [6.75, 3.539, 10.139], [2.183, 1.842, 8.275], [8.112, 10.235, 7.937], [0.698, 2.908, 6.354], [5.868, 9.18, 9.477], [9.8, 2.844, 7.201], [3.784, 4.668, 17.364], [10.414, 2.269, 10.102], [5.594, 0.103, 7.468], [3.385, 3.695, 11.932], [9.003, 2.373, 10.852], [1.512, 9.627, 7.943], [4.438, 9.499, 10.201], [10.091, 1.973, 8.538], [9.084, 7.078, 9.962], [4.206, 4.077, 9.604], [7.318, 10.379, 5.482], [6.934, 1.046, 9.704], [3.814, 4.951, 10.966], [4.54, 8.938, 11.681], [7.854, 5.862, 6.196], [1.434, 7.113, 6.18], [0.953, 1.223, 10.77], [3.032, 8.622, 9.827], [1.994, 0.681, 5.914], [9.397, 4.352, 7.568], [10.047, 1.566, 15.332], [2.319, 8.422, 14.398], [0.927, 5.123, 11.113], [2.419, 5.756, 10.698], [3.888, 6.753, 13.155], [5.011, 2.874, 6.279], [5.503, 6.865, 5.979], [4.252, 7.87, 5.986], [7.688, 6.527, 10.732], [4.076, 0.533, 10.243], [1.095, 7.975, 13.451], [9.069, 6.907, 8.292], [4.816, 9.271, 5.271], [9.358, 8.576, 10.359], [10.286, 6.116, 10.6], [6.649, 6.268, 11.937], [2.5, 8.381, 8.335], [2.096, 2.129, 6.67], [8.59, 2.023, 6.472], [4.756, 8.125, 12.987], [5.71, 4.23, 5.698], [5.738, 3.947, 8.962], [3.895, 6.128, 14.699], [5.214, 5.739, 11.251], [7.398, 2.128, 10.801], [3.745, 4.554, 14.481], [1.685, 7.072, 7.799], [0.053, 6.23, 6.061], [9.991, 10.393, 6.188], [1.025, 9.971, 6.413], [7.057, 5.284, 13.137], [6.66, 10.376, 8.649], [6.28, 5.552, 6.485], [3.852, 8.416, 7.453], [5.303, 1.534, 5.397], [3.381, 3.003, 6.245], [5.571, 2.79, 7.824], [1.128, 8.597, 5.585], [0.793, 3.686, 10.305], [5.718, 0.02, 5.844], [2.946, 6.941, 5.494], [1.858, 2.228, 18.912], [8.895, 3.826, 16.771], [7.209, 8.834, 21.147], [5.571, 7.29, 19.136], [1.945, 9.606, 15.446], [7.207, 3.587, 21.148], [1.988, 5.166, 19.211], [8.96, 3.261, 22.959], [8.959, 8.512, 22.96], [5.457, 4.701, 21.442], [5.167, 6.708, 15.485], [1.454, 4.252, 15.484], [10.764, 0.859, 18.774], [10.708, 8.835, 21.143], [1.966, 0.819, 22.907], [8.958, 9.95, 21.434], [4.039, 0.798, 15.309], [3.615, 0.992, 18.743], [7.272, 6.253, 18.727], [10.711, 0.86, 20.952], [5.46, 0.819, 22.906], [3.706, 3.588, 21.149], [10.439, 2.064, 16.932], [5.615, 2.398, 15.634], [5.46, 9.949, 21.434], [7.063, 4.88, 17.002], [1.956, 3.259, 22.967], [10.725, 9.932, 17.465], [8.998, 0.07, 19.32], [7.208, 6.111, 20.957], [3.708, 7.365, 22.538], [3.372, 7.647, 17.938], [3.708, 2.112, 22.534], [7.271, 1.015, 15.65], [10.709, 2.114, 22.535], [9.01, 7.415, 18.798], [10.523, 6.103, 18.826], [1.954, 8.512, 22.961], [1.958, 4.7, 21.441], [1.967, 3.68, 17.385], [9.195, 0.171, 15.397], [3.711, 0.865, 20.946], [10.612, 4.595, 17.533], [2.078, 3.426, 13.786], [5.454, 3.259, 22.962], [3.927, 6.035, 18.898], [1.945, 8.919, 17.36], [10.712, 3.584, 21.148], [8.951, 0.822, 22.904], [3.373, 1.842, 13.825], [1.964, 6.072, 22.91], [1.957, 9.951, 21.433], [5.596, 4.791, 19.23], [3.713, 6.115, 20.954], [3.707, 8.839, 21.152], [10.708, 6.111, 20.957], [8.96, 6.071, 22.912], [5.804, -0.008, 14.837], [5.508, 3.513, 17.365], [7.207, 0.862, 20.948], [5.46, 8.509, 22.96], [7.209, 7.363, 22.539], [0.647, 7.293, 17.168], [8.853, 4.875, 19.265], [10.709, 7.367, 22.536], [5.222, 2.188, 18.784], [5.31, -0.378, 19.289], [7.206, 2.114, 22.532], [8.96, 4.701, 21.439], [5.459, 6.068, 22.916], [7.505, 2.357, 17.408], [3.3, 2.111, 16.841], [5.421, 8.686, 17.583], [9.084, 5.121, 15.33], [2.853, 2.14, 10.121], [3.791, -0.343, 17.144], [0.739, 9.327, 11.344], [9.102, 7.696, 15.112], [7.049, 0.895, 18.877], [0.695, 1.913, 14.288], [3.83, 9.058, 14.039], [2.566, 6.985, 15.281], [5.509, 3.286, 13.271], [6.323, 7.644, 12.921], [8.714, 2.555, 15.125], [10.78, 6.377, 14.95], [7.133, -0.344, 17.134], [7.167, 7.495, 17.074], [1.994, -0.399, 19.214], [7.366, 6.425, 15.083], [8.958, 8.773, 16.913]]}, "run_times": ["melt and quench of 2 cells with the learned potential PET-MAD, 64 runs (163 atoms): 2,035 to 5,457 s each on 4 vCPUs (AMD EPYC, Intel Xeon).", "r²SCAN relaxation, 127 runs (163 atoms): 138 to 1,285 s each on 16 vCPUs (AMD EPYC, Intel Xeon).", "HSE06 single point, 4 runs (163 atoms): 678 to 1,212 s each on 16 vCPUs (Intel Xeon)."]}